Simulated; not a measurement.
{"film": "amorphous La₂O₃", "guest": "W", "charge": "0", "method": "Plane-wave PAW DFT in our DFT code, at Γ, in fixed periodic cells with one added atom of the guest. Many starts were proposed by a learned potential, and r²SCAN found every structure here, with a cutoff of 330 eV, coarse grids and a held total spin. Energies are single points at those structures, with a free spin and the program's search for lower electronic states, in r²SCAN, r²SCAN+rVV10 and PBEsol at 570 eV, and in HSE06 and DD-PBE0 at 510 eV. (The cutoffs are smooth, and the program's warnings quote their upper ends, 10% higher.) Another method may prefer another site, spin or path than r²SCAN's. DD-PBE0 is PBE0 with 1/ε∞ of exact exchange, here 0.24. A full shell with a wide gap was tested for a magnetic state only in r²SCAN. There is no spin–orbit coupling, and no thermal or zero-point term. A cell's highest filled and lowest empty Kohn–Sham levels are given where they lie at the guest, shifted for its images, which can put them outside the gap.", "cells": "The film is modelled by 6 periodic cells, with no surface, which were chosen from 9 for a low energy and a wide gap. First the learned potential PET-MAD-S 1.6 quenched them from the melt at a median rate of about 400 K/ps, with springs to keep hot anions from pairing. r²SCAN, in an earlier build of our DFT code, then aged each by keeping whichever of over 100 local disturbances lowered it, and r²SCAN+rVV10 relaxed it to zero stress. This record uses 1 of them. Cell 2 is left out, as its film partly crystallised during the searches. Cell 3 is left out, as its film partly crystallised during the searches.", "check_against_measurements": "This film and charge haven't been checked. In the method's main check, which it missed, singly charged ions' barriers in SiO₂ and As₂Se₃ were about a quarter too low. Six looser comparisons were from 56% too low to 31% too high, and four disputed or doubtful measurements were missed by factors of 2 to 9.", "known_errors": "Cells' barriers scatter by a median 21% of their mean. A missed chain leaves a barrier too high, and a missed site too low. Searched twice as hard from another seed, 11 barriers under 2.8 eV moved by a mean of 7% (37% at worst). Higher ones are usually too high: 11 moved by a mean of 12% (39% at worst), mostly downwards. The RPA, at r²SCAN's structures, differed from 113 full shells' barriers by a mean of 4%, and VASP's r²SCAN from 14 barriers by 1%. In cells four times as large, 9 barriers at charge +1 moved by a mean of 1.4%, and 3 other saddles weren't found again. Real films have rarer and deeper traps, and other defects, than a few small cells do.", "film_alone": {"atoms_in_a_cell": {"La": 42, "O": 63}, "density_g_per_cm3": 6.28, "r²SCAN_permittivity_at_Γ_as_a_median_of_three_cells": {"static": 26.45, "optical": 4.24}, "gap_at_Γ_eV": {"r²SCAN": 3.87, "r²SCAN+rVV10": 3.78, "PBEsol": 3.37, "HSE06": 4.91, "DD-PBE0": 5.56}}, "definitions": "A cell's barrier is the highest top on the lowest chain of hops found that takes the guest from its lowest site to a site at least 10 Å away, and counts from the lowest site. The search, in r²SCAN, pulled the guest from the low sites in many directions, ran elastic bands between some of them, converged the saddles that mattered, and relaxed to both sides of each. The other methods were run only at the first site and r²SCAN's one or two highest tops, so they can miss their own highest. It's that atom's own barrier, with no field and no other defect. The charge is the whole cell's, and the barrier has no correction for its images. The film's strain energy is that of its atoms as they stand, with the guest taken away, over the untouched film. Its lasting change compares the last site with the first, each emptied and relaxed. Two of the film's atoms count as bonded up to 0.33 Å over their covalent radii's sum, unless both are Si, Ge, B or P and they share two or more N, O or C neighbours. A bond is listed as broken or made only if their distance also changes by over 0.5 Å, and a metal's contacts with metals, Si or Ge aren't listed.", "this_charge's_mean_energy_over_the_stablest_at_mid-gap_eV": {"r²SCAN": 4.54, "HSE06": 5.9}, "mean_barrier_eV": {"r²SCAN": 4.01, "r²SCAN+rVV10": 4.0, "PBEsol": 3.77, "HSE06": 4.18, "DD-PBE0": 4.2}, "methods_spread_percent_of_r²SCAN's": 11, "rates": {"about": "log₁₀ of the rate a second of such a move, from each method's mean barrier, with an assumed prefactor of 10¹³ a second, no field, and the film and the charge unchanged. An error of 0.2 eV is 1.5 powers of ten at 400 °C.", "100 °C": {"r²SCAN": -41.2, "r²SCAN+rVV10": -41.0, "PBEsol": -37.9, "HSE06": -43.5, "DD-PBE0": -43.7, "r²SCAN's_slowest_and_fastest_cells": [-41.1, -41.1]}, "400 °C": {"r²SCAN": -17.0, "r²SCAN+rVV10": -16.9, "PBEsol": -15.2, "HSE06": -18.3, "DD-PBE0": -18.4, "r²SCAN's_slowest_and_fastest_cells": [-17.0, -17.0]}}, "by_cell": {"cell 1": {"search": "4 paths that a learned potential proposed, 104 pulls and 7 bands met 117 sites and 18 converged saddles, in 10,217 force calls, of which the last 4,818 gained little or nothing.", "barrier_eV": {"r²SCAN": 4.01, "r²SCAN+rVV10": 4.0, "PBEsol": 3.77, "HSE06": 4.18, "DD-PBE0": 4.2}, "r²SCAN": {"lowest_site": {"film's_bonds_changed": {"broken": {"La–O": 4}, "made": {"La–O": 4}}, "neighbours_Å": "O 1.84, O 1.86, La 3.17, La 3.24, La 3.60", "guest's_Bader_charge_e": 0.26, "cell's_moment_μB": 0, "highest_filled_level": {"over_the_film's_valence_edge_eV": 2.14, "share_on_the_guest": 0.68}, "film's_strain_energy_eV": 1.82, "atoms_within_3.6_Å_of_the_guest_xyz": "O 1.65 -0.77 0.28; O -1.72 0.71 0.11; La 0.11 -2.42 -2.05; La -1.83 -2.41 1.14; O -1.46 -0.79 -2.84; La -1.78 1.18 2.54; La 2.43 0.76 2.26; La -1.05 3.17 -0.68; O 1.70 -0.89 -2.95"}, "highest_top": {"distance_from_the_lowest_site_Å": 1.8, "film's_bonds_changed_since_then": {"broken": {"La–O": 17}, "made": {"La–O": 20}}, "neighbours_Å": "O 1.85, O 1.87, La 2.76, La 2.98", "guest's_Bader_charge_e": 0.36, "cell's_moment_μB": 0, "highest_filled_level": {"over_the_film's_valence_edge_eV": 1.99, "share_on_the_guest": 0.63}, "lowest_empty_level": {"over_the_film's_valence_edge_eV": 3.49, "share_on_the_guest": 0.26}, "film's_strain_energy_eV": 5.91, "atoms_within_3.6_Å_of_the_guest_xyz": "O -0.28 -0.68 1.70; O 0.46 1.07 -1.46; La 1.13 2.32 0.97; La 0.41 -2.95 0.10; La -1.76 0.07 -2.72"}, "hops": [{"top_eV": 4.01, "neighbours_at_the_top_Å": "O 1.85, O 1.87, La 2.76, La 2.98", "next_site_eV": 1.81, "neighbours_there_Å": "O 1.84, O 1.85, La 2.97, La 3.92", "guest_moves_Å": 4.0, "film's_largest_move_Å": 2.4, "lesser_sites_passed": 6}, {"top_eV": 3.64, "neighbours_at_the_top_Å": "O 1.82, O 2.08, O 2.27, La 2.78, La 2.84", "next_site_eV": 2.59, "neighbours_there_Å": "O 1.95, O 2.03, O 2.14, O 2.23, La 2.78", "guest_moves_Å": 2.0, "film's_largest_move_Å": 2.8, "lesser_sites_passed": 1}, {"top_eV": 2.86, "neighbours_at_the_top_Å": "O 1.91, O 2.02, O 2.15, O 2.71, La 2.88, La 2.96", "next_site_eV": 2.21, "neighbours_there_Å": "O 1.85, O 1.87, La 2.89, La 3.12", "guest_moves_Å": 1.2, "film's_largest_move_Å": 0.9, "lesser_sites_passed": 1}, {"top_eV": 3.73, "neighbours_at_the_top_Å": "O 1.82, O 2.00, O 2.43, La 2.80, La 2.84", "next_site_eV": 2.34, "neighbours_there_Å": "O 1.86, O 1.87, La 3.02, La 3.05", "guest_moves_Å": 2.5, "film's_largest_move_Å": 1.8, "lesser_sites_passed": 2}, {"top_eV": 3.82, "neighbours_at_the_top_Å": "O 1.86, O 1.87, La 2.72, La 2.85, La 2.93", "next_site_eV": 3.15, "neighbours_there_Å": "O 1.83, O 1.89, O 2.50, La 2.82, La 2.86, La 3.42", "guest_moves_Å": 3.0, "film's_largest_move_Å": 2.0, "lesser_sites_passed": 2}, {"top_eV": 3.78, "neighbours_at_the_top_Å": "O 1.79, O 1.99, O 2.63, La 2.69, La 3.06", "next_site_eV": 2.13, "neighbours_there_Å": "O 1.85, O 1.87, La 2.75, La 3.21, La 3.50", "guest_moves_Å": 1.2, "film's_largest_move_Å": 2.0, "lesser_sites_passed": 1}], "film's_bonds_changed_at_the_end": {"broken": {"La–O": 5}, "made": {"La–O": 5}}, "lasting_change_in_the_film_eV": -0.07}}}, "run_times": ["further relaxations at one charge, in r²SCAN at the searches' cutoff, in our DFT code (106 atoms): 215 s on one H100.", "a stretch of the search for hops, in r²SCAN at the searches' cutoff, in our DFT code, 2 runs (106 atoms): 532 to 669 s each on one H100.", "searches for saddles and their ends with a learned potential, and not DFT, 2 runs (106 atoms): 816 to 876 s each on one shared H100.", "saddles from proposed paths, in r²SCAN at the searches' cutoff, in our DFT code (106 atoms): 297 s on one H100.", "single points in r²SCAN, with the search for lower states, in our DFT code, 4 runs (105 to 106 atoms): 237 to 6,600 s each on 8 vCPUs (AMD EPYC 9755, Intel Xeon Platinum 8488C).", "single points in r²SCAN, then r²SCAN+rVV10, then PBEsol, with the search for lower states, in our DFT code, 3 runs (106 atoms): 541 to 587 s each on 8 vCPUs (AMD EPYC 9755).", "single points in HSE06, then DD-PBE0, with the search for lower states, in our DFT code, 3 runs (106 atoms): 47 to 56 s each on one H100.", "relaxations of the film with the guest taken out, in r²SCAN at the searches' cutoff, in our DFT code (105 atoms): 976 s on 4 vCPUs (AMD EPYC 9755)."]}